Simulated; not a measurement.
{"material": "P6₃/mmc Sm(0001) on Pnma Ir₃Si₄(100)", "family": "joints between two conductors", "design": {"substrate": "Ir3Si4", "film": "Sm", "fit": 1}, "method": "One abrupt interface between two stoichiometric slabs in vacuum, at 0 K, with the film strained to the substrate. Indices are on the axes of each space group's standard setting. Each crystal was relaxed beforehand in r²SCAN+rVV10 in VASP. The learned potential PET-MAD ranked its faces and endings, and with D3 chose the arrangement, and but for magnetic metals and some other magnets set the film's thinning and inner displacements and each slab's far face, which DFT holds as they are. r²SCAN+rVV10 in our DFT code (PAW, 480 eV, dipole correction) relaxed up to 6 Å on each side of the interface, and the same atoms of each slab alone, for up to three pairs of endings. The values are those of the pair with the highest work of separation less the cost of its two cuts, which is the potential's less what the bare slabs gain in DFT.", "check_against_measurements": {"summary": "The works were compared with published values for 30 pairs. The 6 pairs of solid elements, whose values rest on estimated surface energies, were 0.27 J/m² off (root mean square), but the 24 of a metal on a carbide, nitride or boride, mostly measured as liquid drops and then raised by 28% (the median by which the solid metals' calculated surface energies exceed their liquids' measured surface tensions), were 1.3 J/m² too high on average, and their differences hardly beat predicting none (1.15 against 1.26 J/m²). The work functions of 41 faces, nearly all of elements, were 0.31 eV off, and 0.11 eV too low on average. Works between other compounds, and the distance, are unchecked. About a fifth of the library was added after this comparison: most of its magnets, ordered alloys and semimetals, every crystal of over 24 atoms, and those with Pr, Nd or a noble gas.", "properties": {"work of separation": {"bar": "missed, with an error in a change of 1.18 J/m², against a bar of 0.45 and 1.44 for predicting no change", "least_change_taken_as_resolved": "1.45 J/m²"}, "contact potential": {"bar": "missed, with an error in a change of 0.41 eV, against a bar of 0.30 and 0.82 for predicting no change", "least_change_taken_as_resolved": "0.45 eV"}}}, "known_limit": "Where our DFT code holds a lanthanide's 4f shell in the core, it uses pslibrary's PAW files with an added f projector. That projector was set by agreement with VASP, so a repeat in VASP isn't wholly independent.", "warnings": ["The 4f electrons of Sm are held in the core, as for a trivalent atom, by pslibrary's PAW files with an added f projector that was set by agreement with VASP.", "Only those faces of Ir₃Si₄ that have small cells were tried, so it may have one of lower energy.", "Nothing tests how far the two crystals would react in time, or whether this interface could be grown. Other faces, endings or oxygen contents can give very different values."], "caution": "Some of these results are doubtful; see the notes after them.", "substrate": {"formula": "Ir3Si4", "space_group": "Pnma", "lattice_lengths_A": [18.859, 3.691, 5.79], "face": "(100)", "cells_in_the_ending": 1, "outer_planes_before_relaxing": "Si, Ir at 0.3 Å, Ir at 1.5 Å, Si at 1.9 Å", "on_the_relaxed_bare_face": "each element's outermost atom lies at a depth of 0.0 Å for Si and 0.5 Å for Ir", "bare_work_function_eV": 4.73}, "film": {"formula": "Sm", "space_group": "P6_3/mmc", "lattice_lengths_A": [3.631, 3.631, 11.685], "face": "(0001)", "cells_in_the_ending": 1, "outer_planes_before_relaxing": "Sm, Sm at 2.9 Å", "note": "The lattice lengths are the unstrained crystal's, and the bare levels the strained film's.", "bare_work_function_eV": 3.43}, "fit": "10 cells of Sm(0001) on 5 of Ir₃Si₄(100), with [14-50] along [02-1], in 106.9 Å² and 180 atoms; the film is strained by −1.9% and −4.6% in the plane and +2.1% along its normal", "values": {"work_of_separation_J_per_m2": 3.65, "shortest_distance_across_A": 2.79, "contact_potential_eV": -1.29}, "standard_errors": {}, "definitions": {"work_of_separation_J_per_m2": "The energy to part the interface into two relaxed slabs, with the film still strained.", "shortest_distance_across_A": "The shortest distance between an atom of the substrate and one of the film.", "contact_potential_eV": "The film's work function less the substrate's, on the bare faces that join."}, "search": ["the learned potential PET-MAD, with D3's dispersion, relaxed 48 placings of 3 pairs of endings, and has a work of separation of 3.88 J/m² for this one", "Ir₃Si₄ ends, before relaxing and in one cell of its face, in Si, Ir at 0.3 Å, Ir at 1.5 Å, Si at 1.9 Å", "Sm ends, before relaxing and in one cell of its face, in Sm, Sm at 2.9 Å", "the potential has no spin, and was given Y in place of Sm"], "other_endings": ["in the same DFT with Ir₃Si₄ ending in Si, Ir₂ at 1.0 Å, Si at 1.6 Å, Si at 2.6 Å, which ranks 0.15 J/m² behind: contact potential −1.38 eV and work of separation 3.63 J/m², with a bare work function of 4.81 eV for Ir₃Si₄ and Sm–Si nearest across (its joined cell's furthest atom, of Sm, moved 1.51 Å; less sure, for a rearranged joined cell)", "in the same DFT with Ir₃Si₄ ending in Si, Si at 1.0 Å, Ir₂ at 1.6 Å, Si at 2.6 Å, which ranks 0.28 J/m² behind: contact potential −1.08 eV and work of separation 3.36 J/m², with a bare work function of 4.51 eV for Ir₃Si₄ and Sm–Si nearest across (its joined cell's furthest atom, of Sm, moved 1.35 Å; less sure, for a rearranged joined cell)"], "bonding": "shortest distance across 2.79 Å (Sm–Si, the film's atom first); contacts within 1.17 times their covalent radii and 0.7 Å of both atoms' shortest: Sm–Si 18.7 per nm² at 2.79–3.39 Å, Sm–Ir 28.1 per nm² at 3.12–3.50 Å", "structure": {"cell_A": [[-7.382, 5.79, 0.0], [-3.691, -11.58, 0.0], [0.0, 0.0, 43.2]], "symbols": "Si Si Ir Ir Si Si Ir Ir Si Si Si Ir Ir Si Si Si Ir Ir Si Si Ir Ir Si Si Si Ir Ir Si Si Si Ir Ir Si Si Ir Ir Si Si Si Ir Ir Si Si Si Ir Ir Si Si Ir Ir Si Si Si Ir Ir Si Si Si Ir Ir Si Si Ir Ir Si Si Si Ir Ir Si Si Si Ir Ir Si Si Ir Ir Si Si Si Ir Ir Si Si Si Ir Ir Si Si Ir Ir Si Si Si Ir Ir Si Si Si Ir Ir Si Si Ir Ir Si Si Si Ir Ir Si Si Si Ir Ir Si Si Ir Ir Si Si Si Ir Ir Si Si Si Ir Ir Si Si Ir Ir Si Si Si Ir Ir Si Sm Sm Sm Sm Sm Sm Sm Sm Sm Sm Sm Sm Sm Sm Sm Sm Sm Sm Sm Sm Sm Sm Sm Sm Sm Sm Sm Sm Sm Sm Sm Sm Sm Sm Sm Sm Sm Sm Sm Sm", "substrate_atoms": 140, "positions_from_the_learned_potential_A": [[-6.46, -5.34, 7.3], [-4.62, -2.33, 8.21], [-6.46, -3.59, 8.86], [-4.62, -0.05, 8.78], [-6.46, -1.3, 9.8], [-4.62, -4.15, 10.58], [-6.46, -2.88, 11.64], [-4.62, -0.62, 11.63], [-6.46, -5.15, 12.2], [-4.61, -2.45, 13.21], [-4.61, -5.64, 13.99], [-6.46, -4.03, 14.33], [-4.61, -1.76, 15.51], [-6.46, -0.15, 15.86], [-6.46, -3.34, 16.63], [-4.61, -0.65, 17.63], [-6.46, -5.17, 18.2], [-4.61, -2.89, 18.24], [-6.46, -1.64, 19.26], [-4.62, -4.54, 20.01], [-6.46, -5.8, 21.03], [-4.62, -2.26, 21.05], [-6.47, -3.55, 21.62], [-4.62, -0.38, 22.64], [-4.63, -3.01, 23.34], [-6.47, -4.57, 23.78], [-4.63, -1.03, 24.9], [-6.47, -2.48, 25.04], [-6.46, 0.45, 7.3], [-4.62, 3.46, 8.21], [-6.46, 2.2, 8.86], [-8.31, -5.84, 8.78], [-6.46, 4.49, 9.8], [-4.62, 1.64, 10.58], [-6.46, 2.91, 11.64], [-8.31, -6.41, 11.63], [-6.46, 0.64, 12.2], [-4.61, 3.34, 13.21], [-4.61, 0.15, 13.99], [-6.46, 1.76, 14.33], [-8.3, -7.55, 15.51], [-10.15, -5.94, 15.86], [-6.46, 2.45, 16.63], [-8.3, -6.44, 17.63], [-6.46, 0.62, 18.2], [-4.61, 2.9, 18.24], [-6.46, 4.15, 19.26], [-4.62, 1.25, 20.01], [-6.47, -0.01, 21.03], [-4.62, 3.53, 21.06], [-6.46, 2.24, 21.63], [-8.31, -6.18, 22.65], [-4.62, 2.77, 23.35], [-6.46, 1.22, 23.79], [-8.28, -6.84, 24.91], [-6.45, 3.33, 25.02], [-2.77, -5.34, 7.3], [-0.93, -2.33, 8.21], [-2.77, -3.59, 8.86], [-0.93, -0.05, 8.78], [-2.77, -1.3, 9.8], [-8.31, 1.64, 10.58], [-2.77, -2.88, 11.64], [-0.92, -0.62, 11.63], [-2.77, -5.15, 12.2], [-0.92, -2.45, 13.21], [-8.3, 0.15, 13.99], [-2.77, -4.03, 14.33], [-0.92, -1.76, 15.51], [-2.77, -0.15, 15.86], [-2.77, -3.34, 16.63], [-0.92, -0.65, 17.63], [-2.77, -5.17, 18.2], [-0.92, -2.89, 18.24], [-2.77, -1.64, 19.26], [-8.31, 1.25, 20.01], [-2.78, -5.8, 21.02], [-0.93, -2.26, 21.06], [-2.78, -3.54, 21.62], [-0.92, -0.38, 22.64], [-8.31, 2.77, 23.35], [-2.77, -4.57, 23.77], [-0.92, -1.05, 24.9], [-2.78, -2.45, 25.01], [-2.77, 0.45, 7.3], [-4.62, -8.12, 8.21], [-6.46, -9.38, 8.86], [-4.62, -5.84, 8.78], [-6.46, -7.09, 9.8], [-4.62, -9.94, 10.58], [-6.46, -8.67, 11.64], [-4.62, -6.41, 11.63], [-2.77, 0.64, 12.2], [-4.61, -8.24, 13.21], [-0.92, 0.15, 13.99], [-2.77, 1.76, 14.33], [-4.61, -7.55, 15.51], [-6.46, -5.94, 15.86], [-6.46, -9.13, 16.63], [-4.61, -6.44, 17.63], [-2.77, 0.62, 18.2], [-4.61, -8.68, 18.24], [-6.46, -7.43, 19.26], [-4.61, -10.33, 20.01], [-2.77, -0.01, 21.02], [-4.62, -8.05, 21.06], [-6.46, -9.34, 21.62], [-4.62, -6.18, 22.64], [-4.61, -8.83, 23.34], [-2.78, 1.21, 23.78], [-4.6, -6.86, 24.9], [-6.46, -8.29, 25.02], [-10.15, -5.34, 7.3], [-8.31, -2.33, 8.21], [-10.15, -3.59, 8.86], [-8.31, -0.05, 8.78], [-2.77, -7.09, 9.8], [-8.31, -4.15, 10.58], [-2.77, -8.67, 11.64], [-8.31, -0.62, 11.63], [-10.15, -5.15, 12.2], [-8.3, -2.45, 13.21], [-8.3, -5.64, 13.99], [-10.15, -4.03, 14.33], [-8.3, -1.76, 15.51], [-2.77, -5.94, 15.86], [-10.15, -3.34, 16.63], [-8.3, -0.65, 17.63], [-10.15, -5.17, 18.2], [-8.3, -2.89, 18.24], [-2.77, -7.43, 19.26], [-8.31, -4.54, 20.01], [-10.15, -5.8, 21.02], [-8.31, -2.26, 21.06], [-10.15, -3.55, 21.62], [-8.31, -0.38, 22.64], [-8.31, -3.02, 23.35], [-10.14, -4.59, 23.78], [-8.32, -1.05, 24.91], [-2.76, -8.31, 25.04], [-7.48, 4.77, 35.9], [-8.06, 2.82, 33.05], [-1.56, -1.4, 30.31], [-8.33, 1.75, 26.41], [-3.42, 0.13, 35.9], [-4.0, -1.81, 33.05], [-5.07, -0.36, 30.28], [-2.88, -1.09, 27.4], [-4.53, -9.13, 35.9], [-1.41, 0.5, 33.05], [-2.71, 1.99, 29.78], [-4.62, -9.94, 26.41], [-9.33, -1.02, 35.9], [-9.9, -2.97, 33.05], [-4.03, -7.06, 30.36], [-2.72, -6.94, 27.41], [-6.74, 1.29, 35.9], [-7.32, -0.65, 33.05], [-8.63, 0.88, 29.96], [-6.5, -1.03, 27.37], [-7.85, -7.97, 35.9], [-4.74, 1.66, 33.05], [-5.93, 2.86, 30.02], [-4.63, 1.7, 26.46], [-5.27, -5.66, 35.9], [-5.84, -7.6, 33.05], [-7.43, -5.95, 30.2], [-6.32, -6.96, 27.4], [-2.68, -3.34, 35.9], [-3.26, -5.29, 33.05], [-4.54, -3.71, 29.82], [-4.61, -4.15, 26.33], [-8.59, -4.5, 35.9], [-9.17, -6.44, 33.05], [-10.53, -4.53, 29.82], [-6.43, 4.72, 27.39], [-6.01, -2.18, 35.9], [-6.58, -4.13, 33.05], [-7.89, -2.53, 30.11], [-8.27, -4.14, 26.49]], "relaxed_positions_A": [[-6.46, -5.34, 7.3], [-4.62, -2.33, 8.21], [-6.46, -3.59, 8.86], [-4.62, -0.05, 8.78], [-6.46, -1.3, 9.8], [-4.62, -4.15, 10.58], [-6.46, -2.88, 11.64], [-4.62, -0.62, 11.63], [-6.46, -5.15, 12.2], [-4.61, -2.45, 13.21], [-4.61, -5.64, 13.99], [-6.46, -4.03, 14.33], [-4.61, -1.76, 15.51], [-6.46, -0.15, 15.86], [-6.46, -3.34, 16.63], [-4.61, -0.65, 17.63], [-6.46, -5.17, 18.2], [-4.61, -2.89, 18.24], [-6.46, -1.64, 19.26], [-4.61, -4.52, 20.03], [-6.46, -5.79, 21.03], [-4.61, -2.26, 21.06], [-6.46, -3.55, 21.66], [-4.61, -0.4, 22.67], [-4.62, -2.98, 23.39], [-6.45, -4.55, 23.79], [-4.62, -1.05, 24.93], [-6.46, -2.49, 25.08], [-6.46, 0.45, 7.3], [-4.62, 3.46, 8.21], [-6.46, 2.2, 8.86], [-8.31, -5.84, 8.78], [-6.46, 4.49, 9.8], [-4.62, 1.64, 10.58], [-6.46, 2.91, 11.64], [-8.31, -6.41, 11.63], [-6.46, 0.64, 12.2], [-4.61, 3.34, 13.21], [-4.61, 0.15, 13.99], [-6.46, 1.76, 14.33], [-8.3, -7.55, 15.51], [-10.15, -5.94, 15.86], [-6.46, 2.45, 16.63], [-8.3, -6.44, 17.63], [-6.46, 0.62, 18.2], [-4.61, 2.9, 18.24], [-6.46, 4.15, 19.26], [-4.61, 1.27, 20.04], [-6.46, 0.0, 21.04], [-4.61, 3.53, 21.06], [-6.46, 2.25, 21.67], [-8.3, -6.18, 22.67], [-4.61, 2.81, 23.4], [-6.46, 1.26, 23.8], [-8.28, -6.84, 24.93], [-6.46, 3.36, 25.06], [-2.77, -5.34, 7.3], [-0.93, -2.33, 8.21], [-2.77, -3.59, 8.86], [-0.93, -0.05, 8.78], [-2.77, -1.3, 9.8], [-8.31, 1.64, 10.58], [-2.77, -2.88, 11.64], [-0.92, -0.62, 11.63], [-2.77, -5.15, 12.2], [-0.92, -2.45, 13.21], [-8.3, 0.15, 13.99], [-2.77, -4.03, 14.33], [-0.92, -1.76, 15.51], [-2.77, -0.15, 15.86], [-2.77, -3.34, 16.63], [-0.92, -0.65, 17.63], [-2.77, -5.17, 18.2], [-0.92, -2.89, 18.24], [-2.77, -1.64, 19.26], [-8.3, 1.27, 20.04], [-2.77, -5.79, 21.03], [-0.92, -2.27, 21.06], [-2.77, -3.55, 21.66], [-0.92, -0.4, 22.66], [-8.32, 2.8, 23.39], [-2.78, -4.55, 23.78], [-0.95, -1.05, 24.92], [-2.78, -2.49, 25.08], [-2.77, 0.45, 7.3], [-4.62, -8.12, 8.21], [-6.46, -9.38, 8.86], [-4.62, -5.84, 8.78], [-6.46, -7.09, 9.8], [-4.62, -9.94, 10.58], [-6.46, -8.67, 11.64], [-4.62, -6.41, 11.63], [-2.77, 0.64, 12.2], [-4.61, -8.24, 13.21], [-0.92, 0.15, 13.99], [-2.77, 1.76, 14.33], [-4.61, -7.55, 15.51], [-6.46, -5.94, 15.86], [-6.46, -9.13, 16.63], [-4.61, -6.44, 17.63], [-2.77, 0.62, 18.2], [-4.61, -8.68, 18.24], [-6.46, -7.43, 19.26], [-4.61, -10.31, 20.04], [-2.77, 0.0, 21.03], [-4.61, -8.06, 21.06], [-6.46, -9.34, 21.67], [-4.61, -6.19, 22.67], [-4.62, -8.79, 23.39], [-2.78, 1.25, 23.79], [-4.61, -6.86, 24.93], [-6.46, -8.29, 25.09], [-10.15, -5.34, 7.3], [-8.31, -2.33, 8.21], [-10.15, -3.59, 8.86], [-8.31, -0.05, 8.78], [-2.77, -7.09, 9.8], [-8.31, -4.15, 10.58], [-2.77, -8.67, 11.64], [-8.31, -0.62, 11.63], [-10.15, -5.15, 12.2], [-8.3, -2.45, 13.21], [-8.3, -5.64, 13.99], [-10.15, -4.03, 14.33], [-8.3, -1.76, 15.51], [-2.77, -5.94, 15.86], [-10.15, -3.34, 16.63], [-8.3, -0.65, 17.63], [-10.15, -5.17, 18.2], [-8.3, -2.89, 18.24], [-2.77, -7.43, 19.26], [-8.3, -4.52, 20.03], [-10.15, -5.79, 21.03], [-8.3, -2.26, 21.06], [-10.15, -3.55, 21.66], [-8.3, -0.4, 22.67], [-8.3, -2.99, 23.39], [-10.15, -4.55, 23.78], [-8.31, -1.06, 24.93], [-2.76, -8.3, 25.07], [-7.49, 4.7, 36.09], [-8.06, 2.75, 33.24], [-1.61, -1.41, 30.5], [-8.3, 1.69, 26.53], [-3.43, 0.07, 36.09], [-4.0, -1.88, 33.24], [-5.11, -0.39, 30.48], [-2.83, -1.14, 27.55], [-4.53, -9.2, 36.09], [-1.42, 0.44, 33.24], [-2.72, 1.9, 30.02], [-4.6, -9.97, 26.53], [-9.33, -1.09, 36.09], [-9.91, -3.04, 33.24], [-3.93, -7.14, 30.51], [-2.71, -6.97, 27.53], [-6.75, 1.23, 36.09], [-7.32, -0.72, 33.24], [-8.65, 0.92, 30.19], [-6.45, -1.09, 27.51], [-7.86, -8.04, 36.09], [-4.74, 1.6, 33.24], [-5.92, 2.87, 30.18], [-4.65, 1.68, 26.56], [-5.27, -5.72, 36.09], [-5.85, -7.67, 33.24], [-7.32, -6.07, 30.47], [-6.4, -6.94, 27.54], [-2.69, -3.41, 36.09], [-3.26, -5.35, 33.24], [-4.56, -3.78, 30.05], [-4.61, -4.17, 26.51], [-8.59, -4.56, 36.09], [-9.17, -6.51, 33.24], [-10.5, -4.65, 30.06], [-6.47, 4.68, 27.55], [-6.01, -2.25, 36.09], [-6.59, -4.19, 33.24], [-7.88, -2.69, 30.23], [-8.3, -4.14, 26.59]], "largest_force_eV_per_A": 0.075}, "notes_on_the_results": {"warnings": ["The joined cell has rearranged, moving an atom of Sm in Sm by 2.0 Å, and another search could end elsewhere.", "In the joined cell, through much of the slab of Sm, some distances between neighbours have changed by about 0.3 Å beyond any strain, so it may no longer have the structure that is named."]}, "run_times": ["structure search with the learned potential PET-MAD and D3 (180 atoms): 414 s on 16 vCPUs (Intel Xeon).", "r²SCAN+rVV10 relaxation of a slab in our DFT code, 8 runs (40 to 180 atoms): 72 to 2,907 s each on 16 vCPUs (AMD EPYC, Intel Xeon).", "r²SCAN+rVV10 single point of a slab in our DFT code, 3 runs (180 atoms): 276 to 399 s each on 60 vCPUs (AMD EPYC, Intel Xeon).", "r²SCAN+rVV10 single point of a slab in our DFT code, 4 runs (40 to 140 atoms): 88 to 598 s each on 16 vCPUs (Intel Xeon)."]}